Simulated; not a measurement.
{"formula": "Sc5AsS5", "space_group": "C2/m", "property": "relaxed structure and formation energy", "method": {"name": "r²SCAN", "program": "dft", "known_error": "On compounds other than oxides and halides in our tests, it missed measured formation enthalpies by 0.06 eV per atom and volumes by 1.6% on average. Its competing phases and elements may have used any of our builds. Put on one zero, their energies agreed within 0.13 meV per atom in nine of ten, but about one magnetic run in fifty ended in another state."}, "notes": ["A learned potential took the relaxation's first steps, and DFT finished it. No distortion of lower symmetry was looked for, except any that an order of spins or orbitals brings, so the crystal may be unstable against one.", "The hull is built from a list of measured and predicted phases of these elements, in the same method. Most of those were relaxed by a learned potential and then loosely by DFT, which in a few left the potential's cell as it was.", "In our tests the cohesive energies of 22 transition metals missed by 0.4 eV per atom on average, and a compound carries its elements' errors in proportion.", "The states at the Fermi level are averaged over about 0.1 eV.", "A label such as Sc1 counts that element's sites, in the structure's order.", "The formation energy is relative to hcp Sc (ferromagnetic in r²SCAN, unlike the real metal; the moments lower that metal by about 40 meV per Sc atom), black As (not its usual form) and orthorhombic S₈.", "Our list of phases has no other structure of this formula, so none was compared."], "structure": {"cell": {"a": 11.731, "b": 5.251, "c": 7.414, "beta": 108.35}, "sites": [["Sc", "2a", 0, 0, 0], ["Sc", "4i", 0.3338, 0, 0.66], ["Sc", "4i", 0.338, 0, 0.1771], ["As", "2b", 0, 0.5, 0], ["S", "2d", 0, 0.5, 0.5], ["S", "4i", 0.1684, 0, 0.3327], ["S", "4i", 0.1716, 0, 0.8402]], "relaxed_in": "r²SCAN", "before_relaxation": {"source": "a guess, made by putting other elements into a known structure and scaling its cell", "space_group": "C2/m", "cell": {"a": 11.832, "b": 5.301, "c": 7.473, "beta": 108.43}, "sites": [["Sc", "2a", 0, 0, 0], ["Sc", "4i", 0.3363, 0, 0.6654], ["Sc", "4i", 0.3397, 0, 0.1732], ["As", "2b", 0, 0.5, 0], ["S", "2d", 0, 0.5, 0.5], ["S", "4i", 0.1688, 0, 0.3329], ["S", "4i", 0.1705, 0, 0.838]]}}, "values": {"formation_energy_eV_per_atom": -2.093, "energy_above_hull_meV_per_atom": 11, "cohesive_energy_eV_per_atom": 5.53, "band_gap_eV": 0.0, "states_at_fermi_level_per_eV_per_atom": 0.31, "unenhanced_sommerfeld_coefficient_mJ_per_K2_per_mol_of_atoms": 0.73, "density_g_per_cm3": 3.52, "volume_Å3_per_atom": 19.7, "magnetic_order": "none", "dimensions_of_bonding": 3, "is_polar": false, "nearest_neighbours_Å": {"Sc–S": 2.55, "Sc–As": 2.63}, "neighbours": {"Sc1": "2 As at 2.63 Å and 4 S (2 at 2.63 and 2 at 2.64 Å) [ScAs₂S₄ octahedron]", "Sc2 and Sc3": "5 S at 2.55 to 2.65 Å and 1 As at 2.63 to 2.66 Å [ScS₅As octahedron, angles 87 to 93°]", "As": "6 Sc (4 at 2.63 and 2 at 2.66 Å)", "S1": "4 Sc (2 at 2.55 and 2 at 2.58 Å)", "S2 and S3": "5 Sc at 2.59 to 2.65 Å"}, "shortest_distances_of_other_pairs_Å": {"Sc–Sc": 3.6}, "lowest_mixture_of_other_formulas": [{"formula": "Sc5S6", "space_group": "C2/m", "share_of_atoms": 0.4, "formation_energy_eV_per_atom": -2.213, "structure_is_from": "Alexandria"}, {"formula": "Sc3S4", "space_group": "C2/m", "share_of_atoms": 0.382, "formation_energy_eV_per_atom": -2.217, "structure_is_by_analogy": true}, {"formula": "Sc6As5S", "space_group": "C2/m", "share_of_atoms": 0.218, "formation_energy_eV_per_atom": -1.706, "structure_is_from": "Alexandria"}], "energy_above_that_mixture_meV_per_atom": 11}, "notes_on_the_results": {"notes": ["Through its 2 As and 4 S, Sc1 shares edges with 10 Sc, and corners with 6 Sc (Sc–S/As–Sc 177 to 180°). Through its 1 As and 5 S, Sc2 shares edges with 9 Sc, and corners with 6 Sc (Sc–S/As–Sc 177 to 180°). Through its 1 As and 5 S, Sc3 shares edges with 10 Sc, and corners with 4 Sc (Sc–S/As–Sc 174 to 180°).", "No lower state came from starting with parallel spins."]}, "run_times": {"relaxation_and_ground_state": ["The learned potential PET-MAD, first guess at the structure, which DFT may not use (11 atoms): 11 s on 4 vCPUs (AMD EPYC).", "r²SCAN single point, 2 runs (11 atoms): 12 s (36 k-points, spin-polarised) and 12 s (180 k-points, light settings) on 4 vCPUs (AMD EPYC).", "r²SCAN single point, 3 runs (11 atoms): from 7 s (180 k-points, spin-polarised, light settings) to 9 s (450 k-points) on 16 vCPUs (AMD EPYC), summing to 25 s.", "r²SCAN relaxation (11 atoms, 200 k-points, 5 steps): 8 s on 16 vCPUs (AMD EPYC).", "r²SCAN single point with band energies (11 atoms, 240 k-points, bands at 282 k-points): 16 s on 16 vCPUs (AMD EPYC).", "Together these used 15 vCPU-minutes."]}}